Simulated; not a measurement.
{"title": "Dissociative adsorption, on bare Al(111): WCl₅ dissociates at its bond to Cl", "sort": "dissociative adsorption", "process": "Steps of this sort occur in chemical vapour and atomic layer deposition. These molecules and this surface are one of many combinations that were calculated for comparison, and need not be a working process.", "equation": "WCl₅ → WCl₄* + Cl*", "notation": "A star marks what is bound to the surface.", "surface": "bare Al(111)", "molecules": ["WCl₅, tungsten pentachloride"], "series": [{"series": "on several surfaces: WCl₅ dissociates at its bond to Cl", "what_changes": "the surface", "here": "bare Al(111)"}, {"series": "on bare Al(111): MCl₅ dissociates at its bond to Cl", "what_changes": "the central atom M", "here": "W"}, {"series": "on bare Al(111): WCl₅ loses one Cl after another, the first as it arrives from the gas", "what_changes": "the number of ligands already lost", "here": 0}], "method": {"slab": "The slab was cut from the bulk crystal, with 4 atomic layers. The lowest 2 are held at the bulk's places. The cell has r²SCAN+rVV10's own lattice constants. For this record DFT relaxed all but the 32 held atoms of the slab's 64 (Al₆₄), in a periodic cell of 11.28 by 11.28 Å at 120° (1.10 nm²) that is 25 Å high.", "dft": "Plane-wave PAW DFT in our DFT code, with a cutoff of 510 eV (around which the plane waves fade out), a 3×3 mesh of k-points centred on Γ, Gaussian smearing of 0.2 eV and a dipole correction. Each gas is one molecule in a box, at the same cutoff. Structures were converged on r²SCAN+rVV10's own forces, to 0.03 eV/Å unless a doubt says otherwise, by our optimiser, in which a learned potential only chooses the next point. Each energy is then a single point with a search for lower electronic states, magnetic ones included. The values in rev-vdW-DF2 and RPBE are such single points on r²SCAN+rVV10's structures, and not those methods' own minima or saddles. RPBE has no dispersion term, so can put a state that dispersion binds, as it does a large adsorbed molecule, far too high.", "search": "Paths were searched with the potential PET-MAD (PET-MAD-S 1.6, learned from r²SCAN without spin), with D3(BJ) added. From 6 choices of reacting atoms it relaxed 224 poses with the bonds half made, tried to climb from 32 of them to saddles, and drove the bonds from 20 other starts, and found 25 paths, repeats included. The choices were of these sorts: over one Al atom; with the molecule's W brought to an Al atom bonded to nine Al, and its Cl to an Al atom bonded to nine Al; with only the ligand brought to an Al atom bonded to nine Al. A second learned potential made 175 further searches for saddles and relaxed 200 poses of the adsorbed gas. 10 of the lowest paths were then tried in DFT. The record gives one that runs downhill from the gas if there is one, and otherwise the lowest, preferring those without side reactions. Each saddle has a negative curvature in DFT, and was followed down on both sides. A lower path, or another reaction altogether, may exist. Any barrier between the gas and the path's start wasn't searched for in DFT.", "zero_point_terms": "They are harmonic, from the vibrations of 7 atoms at and around the reacting bonds, with all the others held. Each is for r²SCAN+rVV10's own states, and needn't suit a method whose value is between others."}, "known_errors": ["This sort of step missed our check against measurements. Against 10 barriers from the gas to the dissociation of H₂, CH₄ and NH₃ on elemental metals, derived from experiments, r²SCAN+rVV10 was off by 0.34 eV on average (55% of their mean size), and too low in 9. Of 24 differences over 0.3 eV between those cases, r²SCAN+rVV10 had the right sign in 24, and was off by 0.26 eV (35%) on average. Most of the references are for a rigid face, where ours relaxes. That of H₂ on Ru is on the way in from the gas, where ours is a later saddle. No precursor was checked.", "In 97 random steps of this kind, searched with one potential, a second search with twice the tries found a path more than 0.1 eV lower, or one with no barrier, in 16, where barriers averaged 0.9 eV. Three slower ones hadn't ended, and neither search can find a mechanism that wasn't among its routes.", "On our structures, mostly of non-metals, VASP's single points repeated 133 of r²SCAN+rVV10's barriers to 0.008 eV on average (1% of their mean size), and 159 reaction energies to 0.012 eV (1%). A finer k-mesh moved such values by under 0.01 eV on average (under 1%), and by 0.17 eV at most.", "Energies are electronic ones, extrapolated to no smearing, with no zero-point, thermal or entropy terms and no spin–orbit coupling. They hold for this slab and coverage, and the slab's size wasn't varied for this case."], "reacting_bonds": {"site_and_mechanism": "over one Al atom", "bonds_to_break": ["W65–Cl67"], "pairs_that_the_search_drew_together": ["W65–Al51", "Cl67–Al51"]}, "outcome": "One saddle was found on the path.", "values": [{"quantity": "barrier", "definition": "The energy of the saddle less that of the path's start.", "eV": {"r²SCAN+rVV10": 0.15, "rev-vdW-DF2": 0.2, "RPBE": 0.09}, "agreement": "The slab's 2 methods with dispersion span 0.05 eV, or 33% of r²SCAN+rVV10's value.", "zero_point_term_to_add_eV": {"r²SCAN+rVV10": -0.01}}, {"quantity": "saddle's energy from the gas", "definition": "The energy of the saddle less that of the reactants apart. It's negative where the saddle lies below the gas's level.", "eV": {"r²SCAN+rVV10": -2.75, "rev-vdW-DF2": -2.67, "RPBE": -1.24}, "agreement": "The slab's 2 methods with dispersion agree on the sign, and span 0.08 eV, or 3% of r²SCAN+rVV10's value. RPBE, without dispersion, has the same sign as r²SCAN+rVV10.", "zero_point_term_to_add_eV": {"r²SCAN+rVV10": 0.01}}, {"quantity": "reverse barrier", "definition": "The energy of the saddle less that of the path's end.", "eV": {"r²SCAN+rVV10": 0.46, "rev-vdW-DF2": 0.57, "RPBE": 0.39}, "agreement": "The slab's 2 methods with dispersion span 0.11 eV, or 24% of r²SCAN+rVV10's value.", "zero_point_term_to_add_eV": {"r²SCAN+rVV10": 0.0}}, {"quantity": "adsorption energy", "definition": "The energy of the path's start less that of the reactants apart. It's negative where the gas binds, before it reacts. Only places near the reacting sites were searched.", "eV": {"r²SCAN+rVV10": -2.9, "rev-vdW-DF2": -2.87, "RPBE": -1.33}, "agreement": "The slab's 2 methods with dispersion agree on the sign, and span 0.03 eV, or 1% of r²SCAN+rVV10's value. RPBE, without dispersion, has the same sign as r²SCAN+rVV10.", "zero_point_term_to_add_eV": {"r²SCAN+rVV10": 0.02}}, {"quantity": "reaction energy", "definition": "The energy of the path's end less that of the reactants apart. It's negative where the step releases energy. The product is the minimum in which this path ends, and may not be the lowest.", "eV": {"r²SCAN+rVV10": -3.21, "rev-vdW-DF2": -3.25, "RPBE": -1.63}, "agreement": "The slab's 2 methods with dispersion agree on the sign, and span 0.04 eV, or 1% of r²SCAN+rVV10's value. RPBE, without dispersion, has the same sign as r²SCAN+rVV10.", "zero_point_term_to_add_eV": {"r²SCAN+rVV10": 0.01}}, {"quantity": "reaction energy to the lowest product found", "definition": "The same equation's energy, to the lowest product of a separate search over sites and conformers, which a learned potential proposed and DFT relaxed. No path to that product was calculated. This case's series take this value. Its route or site, before it relaxed: with the molecule's W brought to an Al atom bonded to nine Al, and its Cl to an Al atom bonded to nine Al. In it W65 is bonded to Cl69, Cl70, Cl66, Cl68, Al50, Al51, Al55 and Al62; Cl67 is bonded to Al64.", "eV": {"r²SCAN+rVV10": -3.37, "rev-vdW-DF2": -3.42, "RPBE": -1.89}, "agreement": "The slab's 2 methods with dispersion agree on the sign, and span 0.05 eV, or 1% of r²SCAN+rVV10's value. RPBE, without dispersion, has the same sign as r²SCAN+rVV10."}], "rate_constants": {"about": "log₁₀ of rates in s⁻¹ over one saddle at one site, by harmonic transition-state theory. Each takes its method's energies, and r²SCAN+rVV10's quantum vibrations of the atoms that the zero-point terms cover, with those under 50 cm⁻¹ raised to that. The spread is that of the methods with dispersion. It isn't the whole error, since tunnelling, other paths, anharmonic motion and the other atoms' entropy are left out. None is given where a barrier is too low for the theory, or from a molecule that the method binds by under 3kT. They haven't been checked against measurements, and aren't rates of growth or etching.", "tables": [{"of": "From the path's start over the saddle. The molecule can desorb instead, so this doesn't rank gases by how readily they react.", "rates": [{"celsius": 100, "log10_per_second": {"r²SCAN+rVV10": 11.0, "rev-vdW-DF2": 10.3, "RPBE": 11.8}, "spread_in_decades": 0.7}, {"celsius": 200, "log10_per_second": {"r²SCAN+rVV10": 11.4, "rev-vdW-DF2": 10.9, "RPBE": 12.1}, "spread_in_decades": 0.5}, {"celsius": 300, "log10_per_second": {"r²SCAN+rVV10": 11.7, "rev-vdW-DF2": 11.3, "RPBE": null}, "spread_in_decades": 0.4}, {"celsius": 400, "log10_per_second": {"r²SCAN+rVV10": 11.9, "rev-vdW-DF2": 11.5, "RPBE": null}, "spread_in_decades": 0.4}]}, {"of": "Backwards from the path's end over the saddle.", "rates": [{"celsius": 100, "log10_per_second": {"r²SCAN+rVV10": 5.9, "rev-vdW-DF2": 4.4, "RPBE": 6.9}, "spread_in_decades": 1.5}, {"celsius": 200, "log10_per_second": {"r²SCAN+rVV10": 7.2, "rev-vdW-DF2": 6.1, "RPBE": 8.0}, "spread_in_decades": 1.1}, {"celsius": 300, "log10_per_second": {"r²SCAN+rVV10": 8.1, "rev-vdW-DF2": 7.1, "RPBE": 8.7}, "spread_in_decades": 1.0}, {"celsius": 400, "log10_per_second": {"r²SCAN+rVV10": 8.7, "rev-vdW-DF2": 7.9, "RPBE": 9.2}, "spread_in_decades": 0.8}]}]}, "states": {"about": "All of these are r²SCAN+rVV10's, unless a key names another method. An atom's number is its place in the cell, and a bonded neighbour is any atom within about 1.3 times the sum of the covalent radii, which at a saddle can be a mere contact. Energies count from the surface before the step, with any arriving gas far away. An imaginary wavenumber is from DFT's curvature along a direction that the optimiser's model gave, so its size is a lower limit. Bader's charges are left out where their basins were doubtful, and on a slab with covalent bonds between like atoms, where their signs can mislead. Löwdin's are on another scale, and are too positive by the electrons that their orbitals miss, as their mean shows. Atoms' moments are Hirshfeld's. Where a molecule has no bound empty level, its LUMO is a state of its box. The dipole is the whole cell's, and is positive where its positive end is on top.", "in_order": [{"state": "the surface before the step", "is": "a minimum", "bonded_neighbours_Å": {"Al51": "9 Al at 2.82 to 2.83"}, "loewdin_charges_e": {"Al51": 0.05, "mean of all atoms": 0.05}, "work_function_eV": 4.14, "dipole_e_Å": 0.0}, {"state": "the arriving gas", "is": "a molecule of WCl₅", "lengths_Å": {"W65–Cl67": 2.24}, "bonded_neighbours_Å": {"W65": "Cl70 2.23, Cl69 2.23, Cl67 2.24, Cl68 2.31, Cl66 2.31", "Cl67": "W65 2.24"}, "bader_charges_e": {"W65": 2.25, "Cl67": -0.43}, "loewdin_charges_e": {"W65": 1.23, "Cl67": -0.16, "mean of all atoms": 0.05}, "moments_muB": {"molecule": 1.0, "W65": 0.74}, "homo_lumo_gap_eV": {"r²SCAN+rVV10": 0.53}}, {"state": "the path's start", "is": "a minimum", "energy_eV": -2.9, "lengths_Å": {"W65–Cl67": 2.6, "W65–Al51": 2.59, "Cl67–Al51": 3.01}, "bonded_neighbours_Å": {"Al51": "W65 2.59, 9 Al at 2.70 to 3.00", "W65": "Cl70 2.36, Cl69 2.45, Cl68 2.48, Cl66 2.48, Cl67 2.60, Al51 2.59, Al62 2.74, Al63 3.05, Al50 3.08", "Cl67": "Al56 2.44, W65 2.60"}, "loewdin_charges_e": {"Al51": -0.07, "W65": 0.78, "Cl67": -0.2, "mean of all atoms": 0.05}, "moments_muB": {"cell": 1.46, "Al51": 0.0, "W65": 1.16, "Cl67": 0.03}, "work_function_eV": 5.42, "dipole_e_Å": -0.83, "other_bonds_since_the_reactants": "Al50–W65, Al50–Cl66, Al56–Cl67, Al62–W65, Al62–Cl69, Al63–W65 and Al63–Cl68 formed"}, {"state": "the saddle", "is": "a saddle", "energy_eV": -2.75, "lengths_Å": {"W65–Cl67": 3.41, "W65–Al51": 2.61, "Cl67–Al51": 3.3}, "imaginary_wavenumber_per_cm": 66, "bonded_neighbours_Å": {"Al51": "W65 2.61, 9 Al at 2.75 to 2.97", "W65": "Cl70 2.32, Cl69 2.37, Cl68 2.47, Cl66 2.48, Al51 2.61, Al62 2.75, Al63 3.03, Al50 3.10", "Cl67": "Al56 2.22"}, "bader_charges_e": {"Al51": 0.46, "W65": 0.43, "Cl67": -0.81, "sum over the atoms from the gas": -3.06}, "loewdin_charges_e": {"Al51": -0.08, "W65": 0.82, "Cl67": -0.28, "mean of all atoms": 0.05}, "moments_muB": {"cell": 1.44, "Al51": 0.0, "W65": 1.16, "Cl67": 0.0}, "work_function_eV": 5.26, "dipole_e_Å": -0.74, "other_bonds_since_the_reactants": "Al50–W65, Al50–Cl66, Al56–Cl67, Al62–W65, Al62–Cl69, Al63–W65 and Al63–Cl68 formed"}, {"state": "the path's end", "is": "a minimum", "energy_eV": -3.21, "lengths_Å": {"W65–Cl67": 5.62, "W65–Al51": 2.61, "Cl67–Al51": 4.64}, "bonded_neighbours_Å": {"Al51": "W65 2.61, 9 Al at 2.74 to 3.03", "W65": "Cl69 2.36, Cl70 2.37, Cl66 2.45, Cl68 2.46, Al62 2.60, Al51 2.61, Al50 2.93, Al63 2.95", "Cl67": "Al57 2.41, Al56 2.42"}, "loewdin_charges_e": {"Al51": 0.02, "W65": 0.69, "Cl67": -0.19, "mean of all atoms": 0.05}, "moments_muB": {"cell": 1.21, "Al51": 0.01, "W65": 0.95, "Cl67": 0.0}, "work_function_eV": 4.86, "dipole_e_Å": -0.49, "other_bonds_since_the_reactants": "Al50–W65, Al50–Cl66, Al56–Cl67, Al57–Cl67, Al62–W65, Al63–W65 and Al63–Cl68 formed"}]}, "structures": {"about": "Positions in Å of the reacting groups and the atoms that hold them, with the vacuum along +z. The slab is periodic in its plane, so two bonded atoms may be printed a cell apart. The minima and saddles are r²SCAN+rVV10's.", "the path's start": "Al50 4.15 -0.75 13.18; Al51 2.81 1.64 12.71; Al56 4.19 4.01 13.12; Al57 -0.06 -3.34 12.87; Al62 1.34 -0.93 13.19; Al63 0.07 1.62 13.20; W65 2.30 0.79 15.11; Cl66 4.41 -0.49 15.44; Cl67 3.59 3.03 15.27; Cl68 0.15 1.97 15.46; Cl69 1.11 -1.30 15.55; Cl70 2.45 1.01 17.45", "the saddle": "Al50 4.14 -0.77 13.18; Al51 2.82 1.66 12.82; Al56 4.23 4.08 13.14; Al57 -0.05 -3.30 12.83; Al62 1.34 -0.91 13.02; Al63 0.06 1.60 13.20; W65 2.18 0.63 15.13; Cl66 4.31 -0.60 15.45; Cl67 3.90 3.57 15.29; Cl68 0.07 1.87 15.48; Cl69 1.01 -1.40 15.50; Cl70 2.51 1.17 17.36", "the path's end": "Al50 4.13 -0.75 13.18; Al51 2.87 1.72 12.88; Al56 4.24 4.09 13.00; Al57 -0.01 -3.27 13.01; Al62 1.35 -0.90 12.87; Al63 0.09 1.58 13.22; W65 2.13 0.39 14.99; Cl66 4.21 -0.80 15.52; Cl67 4.83 5.36 14.97; Cl68 0.05 1.59 15.55; Cl69 1.02 -1.56 15.75; Cl70 3.27 2.36 15.67"}, "run_times": ["search for the step's paths with the learned potential PET-MAD and D3(BJ) (70 atoms): 3,010 s on 16 vCPUs (AMD EPYC).", "first guesses at the step's saddles with the learned potential PET-MAD and D3(BJ) (70 atoms): 363 s on 16 vCPUs (AMD EPYC).", "searches for saddles and their ends with a learned potential, and not DFT, 3 runs (70 atoms): 17 to 198 s each on one shared H100.", "turning groups about their bonds, with no energies: 1 s on 4 vCPUs (AMD EPYC).", "relaxations with a learned potential, and not DFT, 2 runs (70 atoms): 31 to 48 s each on one shared H100.", "checks of the proposed structures with the learned potential PET-MAD and D3(BJ), 2 runs (70 atoms): 22 to 79 s each on 8 vCPUs (AMD EPYC).", "r²SCAN+rVV10 relaxation in our DFT code, with the learned potential PET-MAD choosing the steps, 9 runs (64 to 70 atoms): 28 to 513 s each on 16 vCPUs (AMD EPYC, Intel Xeon).", "r²SCAN+rVV10 single point in our DFT code, with a search for lower electronic states, 12 runs (64 to 70 atoms): 92 to 478 s each on 16 vCPUs (AMD EPYC, Intel Xeon).", "r²SCAN+rVV10 relaxation of a molecule in our DFT code, with the learned potential PET-MAD choosing the steps (6 atoms): 114 s on 8 vCPUs (AMD EPYC).", "r²SCAN+rVV10 single point of a molecule in our DFT code, with a search for lower electronic states (6 atoms): 55 s on 8 vCPUs (AMD EPYC).", "r²SCAN+rVV10 search for saddles and their ends in our DFT code, with the learned potential PET-MAD choosing the steps (70 atoms): 6,934 s on 16 vCPUs (Intel Xeon).", "search for the lowest product with the learned potential PET-MAD and D3(BJ) (70 atoms): 217 s on 16 vCPUs (Intel Xeon).", "rev-vdW-DF2 single point in our DFT code, with a search for lower electronic states, 2 runs (64 to 70 atoms): 70 to 179 s each on 16 vCPUs (AMD EPYC, Intel Xeon).", "RPBE single point in our DFT code, with a search for lower electronic states, 2 runs (64 to 70 atoms): 71 to 72 s each on 16 vCPUs (AMD EPYC).", "rev-vdW-DF2 single point of a molecule in our DFT code, with a search for lower electronic states (6 atoms): 60 s on 8 vCPUs (AMD EPYC).", "RPBE single point of a molecule in our DFT code, with a search for lower electronic states (6 atoms): 35 s on 8 vCPUs (AMD EPYC).", "rev-vdW-DF2 single points on 3 structures in our DFT code, with a search for lower electronic states (70 atoms): 342 s on 16 vCPUs (AMD EPYC).", "RPBE single points on 3 structures in our DFT code, with a search for lower electronic states (70 atoms): 532 s on 16 vCPUs (Intel Xeon).", "r²SCAN+rVV10 force constants by finite differences in our DFT code, 4 runs (64 to 70 atoms): 44 to 2,254 s each on 16 vCPUs (AMD EPYC, Intel Xeon).", "r²SCAN+rVV10 force constants by finite differences in our DFT code (6 atoms): 316 s on 8 vCPUs (AMD EPYC)."]}